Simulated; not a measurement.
{"formula": "Sr2HgO2Br2", "space_group": "C2/m", "property": "elastic stiffness", "method": {"name": "r²SCAN, from the stresses under strains of about 1% with the atoms relaxed, at 0 K", "program": "dft", "known_error": "In our tests of r²SCAN on semiconductors and insulators without moments, the bulk modulus was typically 6% from the measured one (167 crystals), and the shear modulus 4%, mostly too high (57)."}, "notes": ["The constants are the independent ones, in Voigt's notation, with x along a and y in the plane of a and b.", "The first three moduli are a polycrystal's, as Hill's means of Reuss's and Voigt's bounds, and they give the sound speeds and the Debye temperature. The hydrostatic bulk modulus is a single crystal's, in the limit of zero pressure. The minimum conductivity is Cahill's estimate of what vibrations alone would carry in the same solid fully disordered, at high temperature, and isn't the crystal's.", "An elastically stable crystal can still have unstable vibrations.", "The values leave out spin–orbit coupling.", "The remaining notes are on the crystal's structure and ground state.", "The gap in r²SCAN is typically 20 to 30% too narrow, by our tests."], "values": {"bulk_modulus_GPa": 44.1, "shear_modulus_GPa": 15.4, "young_modulus_GPa": 41.3, "poisson_ratio": 0.34, "elastically_stable": true, "elastic_constants_GPa": {"C11": 82.0, "C12": 33.0, "C13": 32.7, "C22": 68.9, "C23": 28.7, "C33": 61.6, "C44": 17.2, "C55": 16.0, "C66": 8.5, "C15": 1.7, "C25": -0.7, "C35": 1.6, "C46": 1.2}, "density_g_per_cm3": 5.71, "hydrostatic_bulk_modulus_GPa": 43.7, "bulk_modulus_bounds_GPa": [43.7, 44.6], "shear_modulus_bounds_GPa": [14.5, 16.2], "universal_anisotropy_index": 0.6, "bulk_over_shear_modulus": 2.87, "young_moduli_along_x_y_z_GPa": [58.8, 50.5, 44.1], "linear_compressibilities_along_x_y_z_per_TPa": [5.09, 7.96, 9.86], "longitudinal_sound_speed_km_per_s": 3.36, "transverse_sound_speed_km_per_s": 1.64, "mean_sound_speed_km_per_s": 1.84, "debye_temperature_K": 191, "minimum_lattice_thermal_conductivity_W_per_m_K": 0.45}, "structure": {"cell": {"a": 11.963, "b": 4.047, "c": 8.116, "beta": 122.84}, "sites": [["Sr", "4i", 0.1918, 0, 0.7652], ["Hg", "2a", 0, 0, 0], ["O", "4i", 0.1872, 0, 0.0669], ["Br", "4i", 0.4196, 0, 0.6265]], "relaxed_in": "r²SCAN", "starting_structure": "a calculated one from the Alexandria database"}, "ground_state": {"method": "r²SCAN", "program": "dft", "energy_above_hull_meV_per_atom": 0, "magnetic_order": "none"}, "run_times": {"this_property": ["r²SCAN relaxation in a fixed cell for the elastic constants, 5 runs (7 atoms, 120 k-points): from 15 s (1 step) to 29 s (4 steps) on 4 vCPUs (Intel Xeon), summing to 2.1 min.", "r²SCAN relaxation in a fixed cell for the elastic constants, 4 runs (7 atoms, 120 k-points): from 12 s (4 steps) to 12 s (5 steps) on 16 vCPUs (Intel Xeon), summing to 48 s.", "Together these used 21 vCPU-minutes."]}}